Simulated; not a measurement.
{"formula": "Sr5Ag", "space_group": "C2/m", "property": "orbital make-up of the electronic states", "method": {"name": "r²SCAN, with Löwdin's projections of the states", "program": "our DFT code", "known_error": "In our tests on 61 crystals, our DFT code and VASP agreed within 0.05 eV on a centre and 1 point on a share nine times in ten, but another choice of orbitals often changes a share by 10 to 60% of itself, and typically moves a centre by 0.1 eV, or by 0.3 for an early metal's d and 0.7 for a metal's p."}, "notes": ["Our DFT code projects the states on free atoms' orbitals, made orthogonal by Löwdin's method, and our own script averages over energy, so counts and shares are approximate.", "A shell's centre is the mean energy of the middle 80% of its filled states, over all its element's atoms, and its marks are the means around their 10% and 90% points. Its count includes its share of the bonds, so a formally empty shell has one too.", "Energies are from the Fermi level, and states are counted down to −12 eV. A shell may have gaps between its marks, so its centre is a mean and needn't be a level. Weight in a distant band can pull a mark far out, and the centre too.", "Densities of states are of both spins, and are converged to about 5%, except beside narrow peaks and in dips. Those at the Fermi level are averaged over about 0.1 eV, so beside a steep edge they take in its tail.", "The rest of the states lies in shells that aren't named, such as most elements' outer s, or in no orbital, as between the atoms. Most metals' empty p shells aren't projected on, so their neighbours' counts and shares take in part of that weight.", "The empty d shell of Sr is projected on for the shares, and not for the counts.", "The d shell of Sr is wide enough to take in part of the neighbours' states, so its weight at the Fermi level can be too high."], "values": {"filled_shells": {"Ag 4d": {"electrons_per_atom": 9.9, "centre_eV": -4.88, "lower_mark_eV": -5.0, "upper_mark_eV": -4.7}}, "states_at_the_fermi_level_per_eV_per_atom": 0.77, "mean_states_per_eV_per_atom_in_ranges_from_the_fermi_level": {"−1.5 to 0 eV": 0.7, "−0.3 to 0 eV": 0.77, "0 to 0.3 eV": 1.07, "0 to 1.5 eV": 1.2}, "shares_at_the_fermi_level_percent": {"Sr 4d": 74, "the rest": 25}, "states_at_the_fermi_level_per_eV_per_atom_of_its_element": {"Sr 4d": 0.68, "Ag 4d": 0.022}}, "structure": {"cell": {"a": 14.343, "b": 4.144, "c": 10.347, "beta": 112.22}, "sites": [["Sr", "2a", 0, 0, 0], ["Sr", "4i", 0.3251, 0, 0.2127], ["Sr", "4i", 0.3795, 0, 0.6219], ["Ag", "2c", 0, 0, 0.5]], "relaxed_in": "r²SCAN", "starting_structure": "a calculated one from the Alexandria database"}, "ground_state": {"method": "r²SCAN", "program": "our DFT code", "energy_above_hull_meV_per_atom": null, "magnetic_order": "antiferromagnetic", "kind_of_order_is_decided_in_this_method": false}, "notes_on_the_results": {"notes": ["Within 1.5 eV of the Fermi level the density of states, per eV and atom and averaged over about 0.1 eV, is highest (1.42) at +1.25 eV. Within 1.5 eV of the Fermi level it is lowest (0.53) at −1.25 eV.", "The remaining notes are on the crystal's structure and ground state.", "The magnetic order is undecided, since the lowest states are too close to rank with confidence. The spin density's absolute value adds up to 2.40 μB per formula unit, and the moments within atomic spheres, without their signs, to 0.07. Before it's relaxed, this state lies 18.2 meV per atom below the one without spin. DFT often gives a metal weak moments that the real one lacks, so this one's may not be real.", "The lowest ferrimagnetic state lies 1.6 meV per atom above this one, with the full k-points and before either is relaxed.", "The energy above the hull has no value, since the competing phases weren't searched for spins that no one atom holds, which could lower them too. Another structure of this formula, one from Alexandria in space group P4/mmm, lies 24 meV per atom below the crystal's state without spin."]}, "run_times": {"this_property": ["Our DFT code, r²SCAN single point with density of states, 4 runs (6 atoms, 9×9×9 k-mesh, 17×17×17 k-mesh for the density of states, spin-polarised): 11 to 20 min each on 16 vCPUs (Intel Xeon), summing to 65 min.", "Of these, the runs added for the analysis of the shells (methods run: r²SCAN) used 9.8 vCPU-hours.", "Of these, the runs added for the analysis of the Fermi level (methods run: r²SCAN) used 7.5 vCPU-hours.", "A calculation may also rest on runs that weren't added for it."]}}